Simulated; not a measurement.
{"reaction": "[Ir(H₂O)₆]³⁺ + C₂H₃N₃ ⇌ [Ir(C₂H₃N₃)(H₂O)₅]³⁺ + H₂O", "what": "Binding of C₂H₃N₃, to give Ir(III) with 1 × 1,2,4-triazole, at a net charge of +3", "ligand": {"name": "1,2,4-triazole", "as_a_neutral_molecule": "C₂H₃N₃", "SMILES_without_its_movable_protons,_and_with_its_donors_numbered": "c1[n:3]c[n-:1][n:2]1"}, "about": "An equilibrium in water at 25 °C and infinite dilution, of the sort that decides what wet etches, cleans and polishes dissolve and keep in solution. A complex here has one central atom, and is given in its lowest form found, with whatever number of bound waters that has. Ions and ligands are crossed to fill series, so many of these species would really precipitate, polymerise or react further, or form too slowly to be seen, and none of that is considered.", "series": ["Binding of C₂H₃N₃, to give M(III) with 1 × 1,2,4-triazole, at a net charge of +3", "Binding of L, with a charge of 0, to give Ir(III) with 1 × L, at a net charge of +3", "Binding of C₂H₃N₃, to give Ir(III) with n × 1,2,4-triazole, at a net charge of +3"], "method": {"solvent": "There are two models of the water, both inside a continuum. The fuller one gives each solute 12 explicit outer waters, beyond any that are bound to its centre. The other has no outer waters. The continuum has no hydrogen bonds, and hydrates small or highly charged ions too weakly, so without outer waters a reaction that neutralises charge is often too favourable by many powers of ten.", "structures": "The learned potential OrbMol-v2, with a cheap continuum and corrections from DFT, searched the number of bound waters, the donors, the protons' places, the shape and the conformation. The lowest forms were then relaxed in B3LYP-D4 by PySCF, in C-PCM water with SMD's radii, with def2-SVP on H to F, def2-TZVP on heavier atoms (less the main groups' f functions), and diffuse functions on N, chalcogens and halogens. They were ranked by their free energy in ωB97M-V, the main method, less 8 kJ/mol for each bound water, which is our estimate of its gain from outer waters. The lowest was given outer waters, as were any close second and any likely form with one or two more bound waters, which may last only among outer ones. The lowest of those was then taken, by that method and the potential's vibrations, or by DFT's own where those were in doubt. It's used in every method. The model with no outer waters uses the form from which that cluster was begun, which needn't be its own lowest. Except under its clusters, a species is described below as it is with no outer waters.", "outer_waters": "The learned potential searched about 250 arrangements of the outer waters on that form, and B3LYP-D4 relaxed the whole of the likeliest cluster in which the solute keeps its protons and ligands. Its vibrations are from one-sided differences of DFT's forces, less the potential's estimate of their anharmonic error. A solute X has the chemical potential of X(H₂O)₁₂, less that of (H₂O)₁₂ at a twelfth of the liquid's concentration. One minimum so stands for the liquid's many arrangements. Bound waters may come off as it relaxes, which leaves more than 12 outer ones, and those further ones are subtracted at water's own chemical potential. The solute's conformation isn't searched again among the waters, so it may keep an inner hydrogen bond that they would really open. A free ligand, or an ion with only water's ligands, usually has the mean of two or three independent searches. Any CCSD(T) value with outer waters is ωB97M-V's, plus what CCSD(T) changes in the reaction without them, in which each proton is for this counted as H₃O⁺ less H₂O. There is none if a species has another form among the waters.", "free_energies": "All methods share the terms for nuclear motion: a rigid rotor with B3LYP-D4's unscaled harmonic vibrations, from differences of its forces, with Grimme's free-rotor entropy for modes under about 100 cm⁻¹. Small imaginary wavenumbers, which waters' nearly free turns often give, count as real. The terms include the spin's multiplicity and the symmetry number, which for a complex and its clusters is that of its donors on the nearest ideal polyhedron, halved if it's chiral and its ligand isn't. A linear complex has the whole molecule's, if that is larger. Other forms, conformers and orbital degeneracy aren't counted. Solutes are at 1 mol/L, and water is the pure liquid.", "energies": "Final energies are single points by PySCF, in the def2-TZVPD basis with density fitting, in SMD's continuum of water at 25 °C, with SMD18's radii for Br and I and at least 2 Å for each metal. Elements past Kr have def2's scalar-relativistic core potentials, and there is no other relativity, no spin–orbit coupling and no counterpoise correction. The second continuum is C-PCM, with 1.2 times the van der Waals radii (1.32 Å for H, and at least 2.4 Å for metals) and no surface tensions. The values in a vacuum are on the same structures. There most ions with two or more negative charges don't bind their last electrons, which only the basis holds in. CCSD(T) is a composite estimate of its basis limit in a vacuum, with ωB97M-V's solvation energy added: Hartree–Fock in quadruple zeta, MP2's correlation extrapolated from triple and quadruple zeta (both by PySCF), and Psi4's DLPNO-CCSD(T) less its local MP2 in triple zeta, with its normal cut-offs, but for a tight one on pairs and looser ones on triples. The bases are jun-cc-pV(n+d)Z for H, B to F and Al to Cl, cc-pwCVnZ for the d block, and aug-cc-pwCVnZ less its highest diffuse shell for the heavier p block, with core potentials from Cu on. The d block's outer cores and the heavier p block's d shells are correlated, and other cores are frozen. On 14 small reactions of ours, the local approximation was 0.014 eV (0.6% of their mean size) from canonical CCSD(T) on average, and at most 0.04 eV (3%), and bound every complex a little too weakly.", "water": "With outer waters, a water molecule's chemical potential is the step from (H₂O)₁₂ to (H₂O)₁₃, by the means of about 16 searches of each. Without them, it's that of one molecule in the continuum, at 55.34 mol/L.", "properties": "Charges, spins and Wiberg's bond orders are of ωB97M-V's orbitals in SMD, in intrinsic atomic orbitals that are built on the free atoms' Hartree–Fock orbitals. The frontier levels are that calculation's too, where the lowest empty one is often a diffuse state, and the dipole is about the centre of mass.", "tests": "Of 464 species that were searched again with twice the starts, 13 came out over 14 kJ/mol lower with outer waters, which is 2.5 powers of ten in a constant, and 13 as much higher. The largest fall was 25 kJ/mol. Of 925 searches of outer waters on ions that had several, 1 ended over 25 kJ/mol above their middle one, or the lower of two. Such a stray is left out, but wouldn't be noticed in a complex with a ligand, which nearly always has only one. In 189 reactions with no outer waters, ωB97M-V/def2-QZVPPD was 2.9 kJ/mol from the main method on average (4.2% of their free energies' mean size). In 189 reactions with no outer waters, ωB97M-V by Psi4 was 0.9 kJ/mol from the main method on average (1.3% of their free energies' mean size).", "runs": "The runs below include those on rival forms, whose warnings needn't apply to the forms that are used."}, "results": [{"model": "with 12 outer waters", "equation": "[Ir(H₂O)₆]³⁺ + C₂H₃N₃ ⇌ [Ir(C₂H₃N₃)(H₂O)₅]³⁺ + H₂O", "known_error": "Against 553 binding constants that were measured, or follow from measured constants, ωB97M-V's values with 12 outer waters were 2.5 powers of ten off on average (50% of their mean size), with a mean error of +1.8. The other methods' average misses were: PBE0-D3(BJ) 3.3, r²SCAN-D4 2.9, CCSD(T) 2.5 (on 131). Between like-charged cases that differ only in the ion or the ligand, the 2741 changes were off by 67% of their measured mean size, and 92% of the 1754 of a power of ten or more had the right sign. Within one oxidation state, the 2708 changes were off by 67% of their measured mean size, and 92% of the 1736 of a power of ten or more had the right sign. The check of ωB97M-V, whose marks were 2 powers of ten, 50% and 85%, was missed. For the 270 with a ligand that we class, like this one, as binding by one donor, the mean error was +0.3, with a standard deviation of 1.9. Too few have this case's charges or this ion or this ligand to give an error for those.", "scatter": "Independent searches of one solute's outer waters scatter by about 6 kJ/mol, which here is a standard deviation of about 1.3 in the value.", "log₁₀ K of binding": {"ωB97M-V": 11.2, "PBE0-D3(BJ)": 11.7, "r²SCAN-D4": 12.4, "CCSD(T)": 12.3}, "agreement": "The 4 methods agree in sign, and span 1.2, or 11% of ωB97M-V's value. They share the structures and the model of the water, whose errors aren't in that spread."}, {"model": "with no outer waters", "equation": "[Ir(H₂O)₆]³⁺ + C₂H₃N₃ ⇌ [Ir(C₂H₃N₃)(H₂O)₅]³⁺ + H₂O", "known_error": "Against 553 binding constants that were measured, or follow from measured constants, ωB97M-V's values with no outer waters were 9.3 powers of ten off on average (185% of their mean size), with a mean error of +9.3. The other methods' average misses were: PBE0-D3(BJ) 10.0, r²SCAN-D4 10.1, LC-ωPBE-D3(BJ) 10.4, CCSD(T) 9.1 (on 188). Between like-charged cases that differ only in the ion or the ligand, the 2741 changes were off by 121% of their measured mean size, and 93% of the 1754 of a power of ten or more had the right sign. Within one oxidation state, the 2708 changes were off by 120% of their measured mean size, and 93% of the 1736 of a power of ten or more had the right sign. The check of ωB97M-V, whose marks were 2 powers of ten, 50% and 85%, was missed. For the 270 with a ligand that we class, like this one, as binding by one donor, the mean error was +6.9, with a standard deviation of 5.1. Too few have this case's charges or this ion or this ligand to give an error for those.", "log₁₀ K of binding": {"ωB97M-V": 11.1, "PBE0-D3(BJ)": 12.8, "r²SCAN-D4": 12.5, "LC-ωPBE-D3(BJ)": 12.6, "CCSD(T)": 12.3}, "agreement": "The 5 methods agree in sign, and span 1.7, or 15% of ωB97M-V's value. They share the structures and the model of the water, whose errors aren't in that spread.", "in_another_continuum": {"ωB97M-V in C-PCM": 15.6}}], "free_energy's_parts_kJ_per_mol": {"ωB97M-V energy in a vacuum": -310.2, "ωB97M-V SMD solvation": 231.0, "B3LYP-D4 nuclear motion, with spin and symmetry": 15.8, "total with no outer waters": -63.4, "ωB97M-V change to the model with outer waters": -0.5, "total with 12 outer waters": -63.9}, "species": [{"species": "[Ir(H₂O)₆]³⁺", "spin": "singlet", "spins_tried": ["singlet"], "coordination_number": 6, "shape": "octahedral", "bonds_to_the_centre": [{"donor": "H₂O", "B3LYP-D4_lengths_Å": [2.059, 2.059, 2.06, 2.06, 2.06, 2.06], "ωB97M-V_bond_orders": [0.39, 0.39, 0.39, 0.39, 0.39, 0.39]}], "ωB97M-V_charges_e": {"Ir": 1.42, "H₂O, on average": 0.26}, "most_positive_proton": {"on": "O", "ωB97M-V_charge_e": 0.458, "B3LYP-D4_bond_length_Å": 0.976}, "ωB97M-V_levels_eV": {"highest filled": -10.728, "lowest empty": 0.213}, "ωB97M-V_dipole_D": 6.64, "ωB97M-V_SMD_solvation_energy_kJ_per_mol": -2016.6, "CCSD_T1_diagnostic": 0.0139, "B3LYP-D4_zero_point_energy_kJ_per_mol": 412.2, "B3LYP-D4_symmetric_stretch_of_the_bonds_to_the_centre_cm⁻¹": 523, "symmetry_number": 24, "searched": {"relaxations by the learned potential": 264, "constitutions ranked by DFT": 4, "forms that DFT began to relax": 5}, "its_clusters_with_outer_waters": [{"hydrogen_bonds_given_to_the_outer_waters": 12, "hydrogen_bonds_taken_from_them": 3, "ωB97M-V_charge_on_them_e": 0.99, "B3LYP-D4_bonds_to_the_centre_Å": {"H₂O": [2.054, 2.056, 2.067, 2.069, 2.071, 2.079]}, "ωB97M-V_chemical_potential_less_that_with_no_outer_waters_kJ_per_mol": -102.0}, {"hydrogen_bonds_given_to_the_outer_waters": 12, "hydrogen_bonds_taken_from_them": 2, "ωB97M-V_charge_on_them_e": 0.99, "B3LYP-D4_bonds_to_the_centre_Å": {"H₂O": [2.05, 2.05, 2.054, 2.073, 2.081, 2.084]}, "ωB97M-V_chemical_potential_less_that_with_no_outer_waters_kJ_per_mol": -105.2}, {"hydrogen_bonds_given_to_the_outer_waters": 12, "hydrogen_bonds_taken_from_them": 3, "ωB97M-V_charge_on_them_e": 1.0, "B3LYP-D4_bonds_to_the_centre_Å": {"H₂O": [2.056, 2.058, 2.064, 2.066, 2.076, 2.078]}, "ωB97M-V_chemical_potential_less_that_with_no_outer_waters_kJ_per_mol": -105.7}]}, {"species": "C₂H₃N₃", "spin": "singlet", "the_ligands'_movable_protons_are_on": {"ring N (like atom 1)": 1}, "most_positive_proton": {"on": "N", "ωB97M-V_charge_e": 0.378, "B3LYP-D4_bond_length_Å": 1.02}, "ωB97M-V_most_negative_donor's_charge_e": -0.51, "ωB97M-V_levels_eV": {"highest filled": -10.079, "lowest empty": 1.347}, "ωB97M-V_dipole_D": 4.02, "ωB97M-V_SMD_solvation_energy_kJ_per_mol": -46.5, "CCSD_T1_diagnostic": 0.0138, "B3LYP-D4_zero_point_energy_kJ_per_mol": 157.5, "symmetry_number": 1, "searched": {"relaxations by the learned potential": 132, "constitutions ranked by DFT": 2, "forms that DFT began to relax": 2}, "its_clusters_with_outer_waters": [{"hydrogen_bonds_given_to_the_outer_waters": 1, "hydrogen_bonds_taken_from_them": 3, "ωB97M-V_charge_on_them_e": -0.1, "ωB97M-V_chemical_potential_less_that_with_no_outer_waters_kJ_per_mol": 20.5}, {"hydrogen_bonds_given_to_the_outer_waters": 1, "hydrogen_bonds_taken_from_them": 3, "ωB97M-V_charge_on_them_e": -0.1, "ωB97M-V_chemical_potential_less_that_with_no_outer_waters_kJ_per_mol": 21.4}, {"hydrogen_bonds_given_to_the_outer_waters": 1, "hydrogen_bonds_taken_from_them": 2, "ωB97M-V_charge_on_them_e": -0.1, "ωB97M-V_chemical_potential_less_that_with_no_outer_waters_kJ_per_mol": 20.8}]}, {"species": "[Ir(C₂H₃N₃)(H₂O)₅]³⁺", "spin": "singlet", "spins_tried": ["singlet"], "coordination_number": 6, "shape": "octahedral", "opposite_each_other": ["H₂O and H₂O", "H₂O and H₂O", "H₂O and ring N (like atom 1) of C₂H₃N₃"], "bonds_to_the_centre": [{"donor": "ring N (like atom 1) of C₂H₃N₃", "B3LYP-D4_lengths_Å": [2.009], "ωB97M-V_bond_orders": [0.53]}, {"donor": "H₂O", "B3LYP-D4_lengths_Å": [2.061, 2.062, 2.064, 2.069, 2.097], "ωB97M-V_bond_orders": [0.4, 0.39, 0.39, 0.38, 0.32]}], "ωB97M-V_charges_e": {"Ir": 1.36, "C₂H₃N₃": 0.4, "H₂O, on average": 0.25}, "the_ligands'_movable_protons_are_on": {"ring N (like atom 3)": 1}, "most_positive_proton": {"on": "O", "ωB97M-V_charge_e": 0.457, "B3LYP-D4_bond_length_Å": 0.976}, "ωB97M-V_levels_eV": {"highest filled": -10.223, "lowest empty": 0.256}, "ωB97M-V_dipole_D": 3.86, "ωB97M-V_SMD_solvation_energy_kJ_per_mol": -1801.2, "CCSD_T1_diagnostic": 0.0148, "B3LYP-D4_zero_point_energy_kJ_per_mol": 509.1, "symmetry_number": 4, "searched": {"relaxations by the learned potential": 176, "constitutions ranked by DFT": 8, "forms that DFT began to relax": 9}, "B3LYP-D4_harmonic_wavenumbers_cm⁻¹": "22i 68 77 88 97 125 136 163 184 195 208 215 218 237 270 300 308 349 460 475 477 499 518 627 646 668 682 699 703 706 786 847 866 878 893 904 912 942 979 1002 1093 1129 1172 1237 1359 1458 1556 1574 1589 1604 1613 1618 1625 3290 3302 3402 3568 3682 3684 3688 3697 3722 3748 3752 3753 3765", "B3LYP-D4_atoms_Å": "Ir 0.000 0.000 0.000; C -2.022 3.499 0.232; N -2.785 2.963 -0.758; C -2.278 1.745 -1.033; N -1.243 1.560 -0.233; N -1.075 2.656 0.564; H -2.186 4.481 0.670; H -2.656 1.048 -1.776; O -0.934 -1.051 -1.517; O 1.354 -1.575 0.284; O 0.863 1.059 1.543; O 1.303 0.783 -1.393; O -1.338 -0.813 1.345; H 1.375 -1.919 1.196; H -0.520 -0.912 -2.390; H -1.165 -0.541 2.266; H 1.818 1.217 1.428; H 2.199 0.400 -1.330; H -3.592 3.397 -1.211; H 0.421 1.946 1.554; H 1.190 -2.346 -0.290; H 1.422 1.750 -1.343; H -0.946 -2.016 -1.375; H -1.337 -1.788 1.348", "its_clusters_with_outer_waters": [{"hydrogen_bonds_given_to_the_outer_waters": 10, "hydrogen_bonds_taken_from_them": 2, "ωB97M-V_charge_on_them_e": 0.87, "B3LYP-D4_bonds_to_the_centre_Å": {"ring N (like atom 1) of C₂H₃N₃": [2.008], "H₂O": [2.057, 2.061, 2.067, 2.07, 2.097]}, "ωB97M-V_chemical_potential_less_that_with_no_outer_waters_kJ_per_mol": -93.0}], "the_first_cluster's_B3LYP-D4_atoms_Å": "Ir 0.000 0.000 0.000; C -1.896 3.612 0.124; N -2.931 2.876 -0.354; C -2.463 1.624 -0.521; N -1.193 1.608 -0.159; N -0.826 2.859 0.252; H -1.954 4.672 0.361; H -3.043 0.778 -0.879; O -0.896 -0.827 -1.662; O 1.205 -1.706 0.183; O 0.920 0.847 1.646; O 1.369 0.806 -1.326; O -1.352 -0.746 1.359; H 1.598 -1.841 1.088; H -0.207 -1.298 -2.218; H -0.997 -1.469 1.959; H 1.931 0.735 1.603; H 2.209 0.275 -1.344; H -3.918 3.161 -0.527; H 0.749 1.804 1.682; H 0.737 -2.552 -0.078; H 1.646 1.740 -1.056; H -1.568 -1.538 -1.453; H -2.271 -0.982 1.060; O -3.874 -1.376 0.695; H -4.369 -1.776 1.426; H -4.494 -0.735 0.258; O 3.510 -0.757 -0.991; H 4.140 -1.138 -1.622; H 2.905 -1.475 -0.717; O 4.015 3.184 1.321; H 4.854 3.480 0.931; H 3.919 3.706 2.134; O 2.369 -1.907 2.594; H 3.011 -2.629 2.687; H 2.898 -1.087 2.522; O -5.655 3.067 -0.773; H -6.208 3.502 -0.103; H -5.989 3.391 -1.625; O -0.333 -2.525 3.009; H 0.621 -2.296 3.044; H -0.662 -2.395 3.912; O -0.025 -3.847 -0.737; H -0.990 -3.649 -0.790; H 0.060 -4.710 -0.306; O -5.650 0.231 -0.571; H -5.634 1.211 -0.635; H -5.785 -0.076 -1.480; O 0.869 -2.326 -2.963; H 0.744 -3.057 -2.322; H 1.769 -2.004 -2.796; O 1.902 3.250 -0.546; H 1.040 3.344 -0.088; H 2.592 3.272 0.152; O -2.545 -2.840 -1.118; H -3.157 -2.434 -0.453; H -3.098 -3.155 -1.850; O 3.485 0.490 1.534; H 3.672 0.114 0.647; H 3.817 1.418 1.510"}], "run_times": ["a search by a learned potential (OrbMol-v2, with a cheap continuum), with single points by B3LYP-D4 in C-PCM water in PySCF, 3 runs (3 to 19 atoms): 18 to 113 s each on 8 vCPUs (AMD EPYC, Intel Xeon).", "relaxation of the likeliest forms by B3LYP-D4 in C-PCM water, in PySCF, 3 runs (19 to 24 atoms): 155 to 866 s each on 8 vCPUs (AMD EPYC).", "a search by a learned potential (OrbMol-v2, with a cheap continuum), with single points and forces by B3LYP-D4 in C-PCM water in PySCF, 2 runs (19 to 24 atoms): 163 to 499 s each on 8 vCPUs (AMD EPYC).", "relaxation of the likeliest forms by B3LYP-D4 in C-PCM water, in PySCF, 2 runs (3 to 8 atoms): 17 to 44 s each on 4 vCPUs (AMD EPYC).", "vibrations by B3LYP-D4 in C-PCM water, in PySCF, 2 runs (3 to 8 atoms): 5 to 62 s each on 4 vCPUs (AMD EPYC).", "def2-TZVPD single points in PySCF, in four functionals in SMD water, and in ωB97M-V also in C-PCM and a vacuum, 10 runs (3 to 24 atoms): 11 to 912 s each on 4 vCPUs (AMD EPYC, Intel Xeon).", "vibrations by B3LYP-D4 in C-PCM water, in PySCF, 3 runs (19 to 24 atoms): 270 to 804 s each on 16 vCPUs (AMD EPYC, Intel Xeon).", "a search of outer waters by a learned potential (OrbMol-v2, with a cheap continuum), 7 runs (44 to 60 atoms): 487 to 1,306 s each on 32 vCPUs (AMD EPYC, Intel Xeon).", "relaxation with outer waters by B3LYP-D4 in C-PCM water, in PySCF, 7 runs (44 to 60 atoms): 395 to 1,607 s each on 16 vCPUs (AMD EPYC).", "vibrations with outer waters by B3LYP-D4 in C-PCM water, in PySCF, 12 runs (44 to 60 atoms): 1,163 to 2,389 s each on 32 vCPUs (AMD EPYC, Intel Xeon).", "def2-TZVPD single points in PySCF, in three functionals in SMD water, 6 runs (44 to 55 atoms): 509 to 1,397 s each on 16 vCPUs (AMD EPYC).", "def2-TZVPD single points in PySCF, in three functionals in SMD water (60 atoms): 1,057 s on 32 vCPUs (AMD EPYC)."]}